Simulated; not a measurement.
{"formula": "La2Mg2Sn3", "space_group": "C2/m", "property": "plasma frequency and Fermi velocity", "method": {"name": "r²SCAN", "program": "The DFT code and BoltzTraP2 26.3.1", "known_error": "In our tests on 28 metals, its plasma frequencies missed the measured ones by 13% in the median and were mostly too high, most of all in the magnets Fe and FeSn, at 1.7 and 2.6 times the measured."}, "notes": ["BoltzTraP2 interpolated the bands from 1058 irreducible k-points. The sums over the Fermi surface are at 300 K, without spin–orbit coupling. The plasma frequency is Drude's, unscreened. All electrons are taken to have one mean free path λ, which isn't calculated. Correlations that make electrons heavier are left out."], "values": {"plasma_frequency_eV": 2.44, "rms_fermi_velocity_1e5_m_per_s": 3.94, "resistivity_times_mean_free_path_1e-16_ohm_m2": 34.0, "lowest_plasma_frequency_eV": 1.82, "highest_plasma_frequency_eV": 2.86, "resistivity_times_mean_free_path_along_best_axis_1e-16_ohm_m2": 24.8, "resistivity_times_mean_free_path_along_worst_axis_1e-16_ohm_m2": 60.0}, "structure": {"cell": {"a": 16.951, "b": 4.724, "c": 13.136, "beta": 126.36}, "sites": [["La", "4i", 0.1004, 0, 0.441], ["La", "4i", 0.2336, 0, 0.8339], ["Mg", "4i", 0.0894, 0, 0.1587], ["Mg", "4i", 0.4552, 0, 0.1783], ["Sn", "4i", 0.1258, 0, 0.9713], ["Sn", "4i", 0.3329, 0, 0.6769], ["Sn", "4i", 0.4162, 0, 0.3725]], "relaxed_in": "r²SCAN", "starting_structure": "a calculated one from the Alexandria database"}, "ground_state": {"method": "r²SCAN", "program": "dft", "energy_above_hull_meV_per_atom": 72, "magnetic_order": "none"}, "notes_on_the_results": {"notes": ["The plasma frequency is 2.86 eV at 6° from a, 2.54 along b and 1.82 at 6° from the normal to the ab plane, with a root mean square of 2.44. On their own k-mesh, these sums have 0.45 states per eV and atom at the Fermi level.", "The resistivity times λ is 24.8 × 10⁻¹⁶ Ω m² at 7° from a, 31.9 along b and 60.0 at 7° from the normal to the ab plane, with a harmonic mean of 34.0."]}, "run_times": {"this_property": ["r²SCAN single point with band energies, 7 runs (14 atoms, 108 k-points): from 14 s (bands at 55 k-points) to 5.7 min (bands at 1,058 k-points) on 16 vCPUs, summing to 9.8 min.", "BoltzTraP2, band interpolation and Boltzmann transport, 4 runs (14 atoms): from 2 s (6 bands, 55 irreducible k-points) to 6 s (7 bands, 1,058 irreducible k-points) on 4 vCPUs (AMD EPYC), summing to 14 s.", "Together these used 2.6 vCPU-hours."]}}